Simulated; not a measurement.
{"formula": "KBa2UO5", "space_group": "Immm", "property": "relaxed structure and formation energy", "method": {"name": "r²SCAN+U (U = 1 eV on uranium)", "program": "dft", "known_error": "On oxides and halides of Ce and uranium in our tests, it missed measured formation enthalpies by 0.04 eV per atom on average."}, "notes": ["A learned potential took the relaxation's first steps, and DFT finished it. No distortion of lower symmetry was looked for, except any that an order of spins or orbitals brings, so the crystal may be unstable against one.", "The values with spin–orbit coupling rest on a further run, with no atom moved and the spins started along c. All the others leave it out.", "The hull is built from a list of measured and predicted phases of these elements, in the same method. Most of those were relaxed by a learned potential and then loosely by DFT, which in a few left the potential's cell as it was.", "The energies of the metals with a U, and of O₂, F₂ and Cl₂, each have a shift that is fitted to measured formation enthalpies.", "A label such as O1 counts that element's sites, in the structure's order.", "The formation energy is relative to bcc K, bcc Ba, uranium's fitted energy and O₂'s fitted energy.", "Our list of phases has no other structure of this formula, so none was compared.", "The moments on uranium are the spins alone, without the orbital moment, which opposes the spin and is usually as large or larger. The real moments on uranium, and their order, may be quite different, or they may vanish.", "Uranium has no stable isotope, so this crystal is radioactive.", "Its gap is called direct or indirect in the zone of the magnetic cell, which is twice as large as the crystal's primitive cell and folds its bands.", "The formation energy isn't corrected for spin–orbit coupling.", "In our tests on UO₂, CeO₂ and CeF₃, the gap in r²SCAN+U was about 1 to 3 eV too narrow (against the measured gaps in Chen and Kaltsoyannis, J. Phys. Chem. C 126, 11426, 2022; Lukens et al., Chemical Science, 2023; and Itoh et al., Journal of Luminescence, 2009).", "With spin–orbit coupling a gap in r²SCAN+U is usually too narrow, so it needn't be nearer the real one than the gap without.", "r²SCAN+U can choose the wrong magnetic order, or give one to a crystal that really has none."], "caution": "Some of these results are doubtful; see the notes after them.", "structure": {"cell": {"a": 4.379, "b": 6.526, "c": 12.431}, "sites": [["K", "2a", 0, 0, 0], ["Ba", "4j", 0.5, 0, 0.2755], ["U", "2c", 0.5, 0.5, 0], ["O", "2d", 0.5, 0, 0.5], ["O", "8l", 0, 0.2188, 0.3709]], "relaxed_in": "r²SCAN+U (U = 1 eV on uranium)", "before_relaxation": {"source": "a calculated one from the Alexandria database", "space_group": "Immm", "cell": {"a": 4.41, "b": 6.612, "c": 12.51}, "sites": [["K", "2a", 0, 0, 0], ["Ba", "4j", 0.5, 0, 0.2762], ["U", "2c", 0.5, 0.5, 0], ["O", "2d", 0.5, 0, 0.5], ["O", "8l", 0, 0.2168, 0.3714]]}}, "values": {"formation_energy_eV_per_atom": -3.064, "energy_above_hull_meV_per_atom": 12, "band_gap_eV": 2.37, "gap_is_direct": false, "least_direct_gap_eV": 2.38, "density_g_per_cm3": 5.91, "volume_Å3_per_atom": 19.73, "magnetic_order": "antiferromagnetic", "kind_of_order_is_decided_in_this_method": true, "net_moment_μB_per_formula_unit": 0.0, "band_gap_with_spin_orbit_eV": 2.14, "dimensions_of_bonding": 3, "is_polar": false, "nearest_neighbours_Å": {"U–O": 2.15, "Ba–O": 2.58, "K–O": 3.26}, "neighbours": {"K": "10 O (2 at 3.26 and 8 at 3.28 Å)", "Ba": "7 O (2 at 2.58, 1 at 2.79 and 4 at 2.87 Å)", "U": "6 O (4 at 2.15 and 2 at 2.19 Å) [UO₆ octahedron, angles 83 to 97°]", "O1": "2 U at 2.19 Å (180° apart), 2 Ba at 2.79 Å and 2 K at 3.26 Å", "O2": "1 U at 2.15 Å, 3 Ba (1 at 2.58 and 2 at 2.87 Å) and 2 K at 3.28 Å"}, "shortest_distances_of_other_pairs_Å": {"Ba–U": 3.55, "K–U": 3.93, "Ba–Ba": 3.98}, "lowest_mixture_of_other_formulas": [{"formula": "KBaUO4", "space_group": "I4mm", "share_of_atoms": 0.778, "formation_energy_eV_per_atom": -3.146, "structure_is_from": "Alexandria"}, {"formula": "BaO", "space_group": "Fm-3m", "share_of_atoms": 0.222, "formation_energy_eV_per_atom": -2.833, "structure_is_from": "the Materials Project"}], "energy_above_that_mixture_meV_per_atom": 12}, "notes_on_the_results": {"notes": ["One compound that might be among its lowest competing phases, Ba₁₇U₁₁O₄₂ (from the Materials Project, space group P-1, with 70 atoms in its primitive cell), went uncalculated, so the energy above the hull may be too low.", "Through its 7 O, Ba shares faces with 2 U, edges with 6 Ba, and corners with 1 Ba and 2 U. Through its 6 O, U shares faces with 4 Ba, and corners with 4 Ba and 2 U (U–O–U 180°). That count leaves out K.", "Occupations of the f shells' natural orbitals, out of 1 for each spin, with U = 1 eV on uranium: U, majority 0.99, 0.26, 0.24, 0.19, 0.09, 0.08, 0.07 and minority 0.20, 0.18, 0.15, 0.09, 0.08, 0.07, 0.00. These 5f orbitals are found without spin–orbit coupling, which would mix them, so the real states are combinations of them.", "The electrons with a U may settle in several states, and this is the lowest that a search found in this cell."]}, "run_times": {"relaxation_and_ground_state": ["The learned potential PET-OMat, first guess at the structure, which DFT may not use (9 atoms): 6 s on 4 vCPUs (AMD EPYC).", "r²SCAN+U single point, 16 runs: from 3 s (9 atoms, 45 k-points, light settings) to 45 s (9 atoms, 240 k-points, spin-polarised) on 4 vCPUs, summing to 4.5 min.", "r²SCAN+U single point (18 atoms, 120 k-points, spin-polarised): 43 s on 16 vCPUs (Intel Xeon).", "r²SCAN+U search for the lowest filling of the orbitals, 2 runs (spin-polarised, light settings): 11 s (18 atoms, 12 k-points) and 26 s (9 atoms, 16 k-points) on 4 vCPUs (AMD EPYC).", "r²SCAN+U relaxation (9 atoms, 48 k-points, spin-polarised, 6 steps): 33 s on 4 vCPUs (AMD EPYC).", "r²SCAN+U single point with band energies, 3 runs (18 atoms, spin-polarised): from 10 s (18 k-points, bands at 11 k-points) to 36 s (120 k-points, bands at 88 k-points) on 16 vCPUs, summing to 71 s.", "r²SCAN+U+SOC single point with band energies, 2 runs (18 atoms, 18 k-points): 2.1 min (bands at 11 k-points) and 31 min (with a search for the band edges over many further k-points) on 16 vCPUs (Intel Xeon).", "Together these used 9.8 vCPU-hours."]}}